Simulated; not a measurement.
{"formula": "Sr7CaRh2O12", "space_group": "R32", "property": "electronic permittivity and Born charges", "method": {"name": "HSE06 perturbation theory, with the ions held, on the structure from r²SCAN, in its magnetic order and averaged over that order's domains", "program": "dft", "known_error": "In our tests of HSE06 on 15 magnetic insulators, beside four in which it gave no value or didn't finish, the electronic permittivity was typically 6% from the measured one, and no crystal's mean error was much over 10%, except in two compounds of Eu, whose values were 20 and 51% too high, but no tested crystal had a moment on a 4d or 5d metal."}, "notes": ["The indices and the reflectance, at normal incidence, hold well below the gap and above the vibrations, and the polarisability is by Clausius and Mossotti's relation. A single permittivity is a mean over directions, and the single index and the reflectance follow from the mean electronic permittivity. The principal indices are listed lowest first, and the birefringence is their spread.", "Tensors have x along a and y in the plane of a and b, and a Born tensor is that of the atom at its site's listed position, with a row for each direction of the field. An element's sites are numbered in the structure's order.", "The structure's stability wasn't tested in HSE06.", "The remaining notes are on the crystal's structure and ground state.", "r²SCAN can choose the wrong magnetic order, or give one to a crystal that really has none."], "caution": "Some of these results are doubtful; see the notes after them.", "values": {"electronic_permittivity": 4.35, "refractive_index": 2.08, "principal_refractive_indices": [2.073, 2.073, 2.108], "birefringence": 0.035, "reflectance_below_the_gap": 0.124, "electronic_polarisability_Å3_per_formula_unit": 40.0, "electronic_permittivity_tensor": [[4.3, 0, 0], [0, 4.3, 0], [0, 0, 4.44]], "born_charges_e": [{"site": "Sr1", "mean": 2.42, "tensor": [[1.62, 0, 0], [0, 1.62, 0], [0, 0, 4.01]]}, {"site": "Sr2", "mean": 2.61, "tensor": [[2.48, 0, 0], [0, 3.01, 0.57], [0, 0.46, 2.34]]}, {"site": "Sr3", "mean": 2.62, "tensor": [[2.59, 0, 0], [0, 2.94, 0.53], [0, 0.43, 2.32]]}, {"site": "Ca", "mean": 2.24, "tensor": [[1.48, 0, 0], [0, 1.48, 0], [0, 0, 3.77]]}, {"site": "Rh", "mean": 3.41, "tensor": [[3.41, -0.02, 0], [0.02, 3.41, 0], [0, 0, 3.43]]}, {"site": "O1", "mean": -2.28, "tensor": [[-1.86, 0.47, -0.35], [0.33, -2.56, 0.73], [-0.31, 0.65, -2.41]]}, {"site": "O2", "mean": -2.25, "tensor": [[-2.0, 0.45, 0.5], [0.56, -2.38, -0.68], [0.47, -0.67, -2.36]]}]}, "structure": {"cell": {"a": 9.723, "c": 11.646}, "sites": [["Sr", "3a", 0, 0, 0], ["Sr", "9d", 0.3672, 0, 0], ["Sr", "9e", 0.635, 0, 0.5], ["Ca", "3b", 0, 0, 0.5], ["Rh", "6c", 0, 0, 0.2536], ["O", "18f", 0.0252, 0.1828, 0.1523], ["O", "18f", 0.025, 0.8445, 0.6436]], "relaxed_in": "r²SCAN", "starting_structure": "a guess, made by putting other elements into another crystal's structure, and relaxing or resizing it with learned potentials"}, "ground_state": {"method": "r²SCAN", "program": "dft", "energy_above_hull_meV_per_atom": 2, "magnetic_order": "ferromagnetic"}, "notes_on_the_results": {"notes": ["Where the gap without exact exchange is narrow or closed, as it is here, HSE06's electronic permittivity can be far off.", "The remaining notes are on the crystal's structure and ground state.", "A distortion to a lower symmetry strains the crystal by up to 0.8% and shifts atoms by up to 0.04 Å, which is averaged out in the structure that is given.", "Without a U, the gap in r²SCAN of a compound with moments on an open d shell can be several times too narrow.", "The ground state leaves out spin–orbit coupling, which is strong on Rh, and can change or remove the moments, and with them the order and any gap."]}, "run_times": {"this_property": ["HSE06 single point (22 atoms, 32 k-points, spin-polarised): 65 s on 16 vCPUs (AMD EPYC).", "HSE06 DFPT permittivity and Born charges with their ground state (22 atoms, 32 k-points, further k-points of its own for the field's response, spin-polarised): 20 min on 32 vCPUs (Intel Xeon).", "Together these used 11 vCPU-hours."]}}